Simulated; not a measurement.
{"formula": "Ba2YInSe5", "space_group": "Cmc2_1", "property": "an insulator's quasiparticle gap, as photoemission measures it", "method": {"name": "G₀W₀, starting from the crystal as relaxed in r²SCAN+rVV10", "program": "dft", "settings": {"start": "HSE06"}, "as_run": ["G₀W₀ from HSE06, by the DFT code, on the structure that r²SCAN+rVV10 relaxed in the DFT code, with the screening's full dependence on frequency and without spin–orbit coupling or phonons."], "by_quantity": ["band gap, least direct gap: G₀W₀ from HSE06"], "in_general": "One step of many-body perturbation theory corrects a starting functional's band edges for screened exchange and correlation. Excitons, phonons and spin–orbit coupling, which usually lower absorption edges, are left out. Started from r²SCAN it averaged 0.1 eV above 24 simple solids' measured gaps, and started from HSE06 0.3, scattering by 0.2. From r²SCAN, shallow filled d levels left gaps too narrow, by 1.4 eV in CuCl and 0.5 in ZnO, probably partly because our basis is incomplete. The DFT code calculates the quasiparticle levels. Our own scripts extrapolate them in plane waves and k-points, interpolate the corrections onto the crystal's denser bands, and for heavy atoms may estimate spin–orbit coupling from its effect in r²SCAN."}, "notes": ["G₀W₀ from HSE06, by the DFT code, on the structure that r²SCAN+rVV10 relaxed in the DFT code, with the screening's full dependence on frequency and without spin–orbit coupling or phonons."], "values": {"band_gap_by_G₀W₀_from_HSE06_in_eV": 2.69, "least_direct_gap_by_G₀W₀_from_HSE06_in_eV": 2.69, "excess_of_the_least_direct_gap_over_the_band_gap_by_G₀W₀_from_HSE06_in_eV": 0}, "structure": {"cell": {"a": 4.27, "b": 18.811, "c": 13.322}, "sites": [["Ba", "4a", 0, 0.1172, 0], ["Ba", "4a", 0, 0.1325, 0.3679], ["Y", "4a", 0, 0.2107, 0.6639], ["In", "4a", 0, 0.4482, 0.2449], ["Se", "4a", 0, 0.05, 0.6314], ["Se", "4a", 0, 0.291, 0.0238], ["Se", "4a", 0, 0.3129, 0.3127], ["Se", "4a", 0, 0.3568, 0.6813], ["Se", "4a", 0, 0.4948, 0.9163]], "relaxed_in": "r²SCAN+rVV10", "starting_structure": "a measured one from the Crystallography Open Database"}, "notes_on_the_results": {"notes": ["Band gap by G₀W₀: 2.69 eV, direct, at Γ.", "In HSE06, G₀W₀'s two edge states lie 2.04 eV apart. With bare exact exchange in place of HSE06's exchange and correlation they would lie 7.6 eV apart, so screening takes back 4.9 eV. The quasiparticles' weights Z are 0.79 at the top and 0.81 at the bottom.", "Convergence: 10 k-points, with the screening and the empty bands cut off at 100 eV, give an unconverged 2.57 eV. Extrapolating the mesh, from 5 and 10 points, changes that by +0.03 eV. Extrapolating the basis, by runs with harder PAW files and cutoffs of up to 260 eV on a coarser mesh, from r²SCAN, and by a remainder that is fitted to higher cutoffs in small cells, changes it by +0.09 eV. The numerical error is about ±0.06 eV, mostly from the basis.", "Spin–orbit coupling narrows r²SCAN's gap by 0.10 eV."], "on_the_method": {"caveats": ["The numerical error is about ±0.06 eV, mostly from the basis."], "uncertainty_of_the_calculation": {"band gap": "0.06 eV"}}}, "run_times": {"this_calculation": ["G₀W₀@HSE06 quasiparticle energies with their ground state, 2 runs (18 atoms, 1,339 bands, 100 eV screening cutoff): 89 s (5 k-points) and 3.2 min (10 k-points) on 16 vCPUs (AMD EPYC).", "G₀W₀@r²SCAN quasiparticle energies with their ground state, 2 runs (18 atoms, 3 k-points): 87 s (1,339 bands, 100 eV screening cutoff) and 2.4 min (1,439 bands, 105 eV screening cutoff) on 4 vCPUs (AMD EPYC).", "G₀W₀@r²SCAN quasiparticle energies with their ground state (18 atoms, 3 k-points, 2,707 bands, 165 eV screening cutoff): 2.5 min on 16 vCPUs (AMD EPYC).", "G₀W₀@r²SCAN quasiparticle energies with their ground state (18 atoms, 3 k-points, 5,225 bands, 260 eV screening cutoff): 4.3 min on 60 vCPUs (AMD EPYC).", "r²SCAN+rVV10 single point with band energies (18 atoms, 20 k-points, bands at 3 k-points): 22 s on 4 vCPUs (AMD EPYC).", "r²SCAN single point, 2 runs (18 atoms): 20 s (20 k-points) and 53 s (80 k-points) on 4 vCPUs (AMD EPYC).", "r²SCAN single point with band energies (18 atoms, 20 k-points, bands at 48 k-points): 21 s on 16 vCPUs (AMD EPYC).", "r²SCAN single point with band energies (18 atoms, 20 k-points, bands at 4 k-points): 43 s on 4 vCPUs (AMD EPYC).", "r²SCAN+SOC single point with band energies (18 atoms, 20 k-points, with a search for the band edges over many further k-points): 62 s on 16 vCPUs (AMD EPYC).", "Together these used 7.0 vCPU-hours."]}}